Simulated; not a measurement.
{"formula": "BaAuZn3", "space_group": "I4mm", "property": "relaxed structure and formation energy", "method": {"name": "r²SCAN", "program": "dft", "known_error": "On alloys and other crystals with few anions or none in our tests, it missed measured formation enthalpies by 0.05 eV per atom and volumes by 1.5% on average. Its competing phases and elements may have used any of our builds. Put on one zero, their energies agreed within 0.13 meV per atom in nine of ten, but about one magnetic run in fifty ended in another state."}, "notes": ["The values with spin–orbit coupling rest on a further run, with no atom moved. All the others leave it out.", "The hull is built from a list of measured and predicted phases of these elements, in the same method. Most of those were relaxed by a learned potential and then loosely by DFT, which in a few left the potential's cell as it was.", "In our tests the cohesive energies of 22 transition metals missed by 0.4 eV per atom on average, and a compound carries its elements' errors in proportion.", "The states at the Fermi level are averaged over about 0.1 eV.", "A label such as Zn1 counts that element's sites, in the structure's order.", "The formation energy is relative to bcc Ba, fcc Au and hcp Zn.", "Our list of phases has no other structure of this formula, so none was compared."], "values": {"formation_energy_eV_per_atom": -0.374, "energy_above_hull_meV_per_atom": 54, "cohesive_energy_eV_per_atom": 2.35, "band_gap_eV": 0.0, "states_at_fermi_level_per_eV_per_atom": 0.5, "unenhanced_sommerfeld_coefficient_mJ_per_K2_per_mol_of_atoms": 1.19, "density_g_per_cm3": 7.94, "volume_Å3_per_atom": 22.17, "magnetic_order": "none", "formation_energy_with_spin_orbit_eV_per_atom": -0.382, "band_gap_with_spin_orbit_eV": 0.0, "states_at_fermi_level_with_spin_orbit_per_eV_per_atom": 0.51, "dimensions_of_bonding": 3, "is_polar": true, "nearest_neighbours_Å": {"Zn–Zn": 2.59, "Au–Zn": 2.67, "Ba–Au": 3.46}, "neighbours": {"Ba": "4 Au at 3.46 Å and 12 Zn (4 at 3.50, 4 at 3.51 and 4 at 3.53 Å)", "Au": "5 Zn (4 at 2.67 and 1 at 2.72 Å) and 4 Ba at 3.46 Å", "Zn1": "4 Zn at 2.59 Å, 1 Au at 2.72 Å and 4 Ba at 3.51 Å", "Zn2": "6 Zn (2 at 2.59 and 4 at 3.21 Å), 2 Au at 2.67 Å and 4 Ba (2 at 3.50 and 2 at 3.53 Å)"}, "lowest_mixture_of_other_formulas": [{"formula": "Ba3Au4Zn2", "space_group": "C2/m", "share_of_atoms": 0.45, "formation_energy_eV_per_atom": -0.676, "structure_is_from": "Alexandria"}, {"formula": "BaZn13", "space_group": "Fm-3c", "share_of_atoms": 0.438, "formation_energy_eV_per_atom": -0.216, "structure_is_from": "the Materials Project"}, {"formula": "BaZn5", "space_group": "Cmcm", "share_of_atoms": 0.113, "formation_energy_eV_per_atom": -0.26, "structure_is_from": "the Materials Project"}], "energy_above_that_mixture_meV_per_atom": 54}, "structure": {"cell": {"a": 4.543, "c": 10.743}, "sites": [["Ba", "2a", 0, 0, 0], ["Au", "2a", 0, 0, 0.3797], ["Zn", "2a", 0, 0, 0.6326], ["Zn", "4b", 0, 0.5, 0.2484]], "relaxed_in": "r²SCAN", "before_relaxation": {"source": "a calculated one from the Alexandria database", "space_group": "I4mm", "cell": {"a": 4.494, "c": 11.439}, "sites": [["Ba", "2a", 0, 0, 0], ["Au", "2a", 0, 0, 0.3812], ["Zn", "2a", 0, 0, 0.6231], ["Zn", "4b", 0, 0.5, 0.2485]]}}, "notes_on_the_results": {"notes": ["DFT reaches this structure both by itself and after a learned potential has taken the relaxation's first steps. No distortion of lower symmetry was looked for, except any that an order of spins or orbitals brings, so the crystal may be unstable against one.", "No lower state came from starting with parallel spins."]}, "run_times": {"relaxation_and_ground_state": ["The learned potential PET-MAD, first guess at the structure, which DFT may not use (5 atoms): 11 s on 4 vCPUs (AMD EPYC).", "r²SCAN single point, 6 runs (5 atoms): from 7 s (288 k-points, light settings) to 10 s (288 k-points, spin-polarised, light settings) on 4 vCPUs (AMD EPYC), summing to 50 s.", "r²SCAN relaxation, 3 runs (5 atoms): from 9 s (147 k-points, 4 steps) to 15 s (400 k-points, 6 steps) on 4 vCPUs (AMD EPYC), summing to 39 s.", "r²SCAN single point with band energies (5 atoms, 400 k-points, bands at 184 k-points): 23 s on 4 vCPUs (AMD EPYC).", "r²SCAN single point with density of states (5 atoms, 243 k-points, 1,944-point k-mesh for the density of states): 16 s on 4 vCPUs (AMD EPYC).", "r²SCAN+SOC single point with density of states (5 atoms, 243 k-points, 1,944-point k-mesh for the density of states): 19 s on 16 vCPUs (AMD EPYC).", "Together these used 14 vCPU-minutes."]}}